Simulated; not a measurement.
{"property": "binding of a point defect to a dislocation", "host": "AlN", "host_structure": "wurtzite", "dislocation": "threading mixed (a+c) dislocation", "burgers_vector": "1/3⟨11-23⟩, 5.87 Å long", "line": "[0001]", "glide_plane": "{1-100}", "form": "a bonding that the learned potential proposed, split or spread over 8 Å", "defect": "H in place of N", "series": ["Substitutes for N, and its vacancy, at the threading mixed (a+c) dislocation in AlN, by defect", "H in place of N at the dislocations of AlN, by dislocation"], "definition": "The defect's energy in the perfect crystal less that at its best place found at the core, each over the same cell without it, so that a positive value means attraction. The defect is defined by the atoms added and removed, and may take any shape. The main value has the Fermi level at the middle of each method's own gap, and on each side the charge that HSE06 makes stable there, among those found. The cores' own bands keep their filling.", "cell": "A periodic cell of 672 atoms, 10.0 Å long along the line, has two straight dislocations of opposite sign. Each lies 17 Å from the nearest other, and the cell was strained to cancel its mean stress, except along the line. One dislocation takes the defect.", "method": "Plane-wave PAW DFT in our DFT code, at 0 K, with no vibrations or spin–orbit coupling. Every run has a cutoff of 330 eV (the middle of its fade, and below the program's default for many elements) and Gaussian smearing of 0.01 eV. r²SCAN relaxed the structures, at its own lattice. The values in HSE06 and a dielectric-dependent r²SCAN hybrid (23.6% exact exchange, which is 1/ε∞ in r²SCAN) are single points on those. Each supercell's energy follows our DFT code's search for lower electronic states, magnetic ones included. The reference is a perfect supercell of 672 atoms with the same length along the line. Forces are under 0.02 eV/Å, at the k-point (¼, ¼, ¼). Charged cells have Kumagai and Oba's correction, with r²SCAN's static permittivity (a mean of 8.2), and the two cells are aligned by the potential at the atoms farthest from the cores. A charge counts only where our own test finds its carriers bound to the defect, and not spread through the cell or along a core. A carrier that only a hybrid's own relaxation would trap is missed.", "search": "At the core the learned potential PET-MAD made 65 relaxations, from unlike sites and from random leaps. At each charge of the main search another learned potential relaxed 45 starts. DFT relaxed 32 structures: the lowest of those and some sites picked for their strain or bonding, and at other charges its own lowest and some with a bond opened. The perfect crystal was searched likewise, with 16 in DFT.", "known_errors": "This kind of calculation missed its small check against measurements. In Si, r²SCAN binds neutral O 44% and neutral B 90% more strongly than measured, and neutral Au 53% more weakly, though measurements average over sites. A weaker check of sites, mostly against images of nitride alloys, passed with 9 of 10: in eight cases in GaN, AlN and diamond (four from one experiment) r²SCAN puts the solute on the observed side of the core, as its size alone would, and in GaN it picks the dislocation that gathers more Al, but not the one that gathers more Mg. Binding energies in other hosts, and the charge levels, are unchecked. In 15 repeats, a cell with 1.8 times the atoms changed r²SCAN's binding by 0.025 eV (3%) on average, and by up to 0.08 eV (20%) for a charged dopant in GaAs. In 5, a longer line changed it by 0.016 eV (1%) on average. In 29 random cases, two searches from different seeds, one twice as wide and neither with exchanges of atoms, gave main values within 0.05 eV in 25. For a vacancy and an interstitial in SiC they differed by 0.6 and 0.7 eV (19 and 66%). In 6 cases the energy at some charge differed by over 0.1 eV, so the other charges and the levels are less sure. On 67 bindings in 14 semiconductors, r²SCAN in VASP differed by 0.024 eV (2%) on average, and at most by 0.18 eV (43%), for Cu in InP. That leaves out five in which VASP ended in another spin state, and those in which it gave no value. In 58 tests of r²SCAN, PBEsol and RPBE on small cells, these settings gave forces within 0.5% of those at 600 eV with the default cores.", "doubts": ["Some of these results are doubtful; see the notes after them."], "charge": {"at_the_core": 2, "in_the_perfect_crystal": 2}, "binding_energy_eV": {"r²SCAN": 3.61, "HSE06": 3.55, "dielectric-dependent r²SCAN hybrid": 3.6}, "by_charge": {"+2": {"r²SCAN at the core": "3 Al at 1.70–2.06 Å, 0.0 μB", "r²SCAN in the perfect crystal": "3 Al at 2.02–2.03 Å, 0.0 μB", "binding_eV": {"r²SCAN": 3.61, "HSE06": 3.55}}, "+1": {"r²SCAN at the core": "2 Al at 1.68–1.77 Å, 1.0 μB", "r²SCAN in the perfect crystal": "2 Al at 1.76–1.77 Å, 1.0 μB", "binding_eV": {"r²SCAN": 3.45}}, "0": {"r²SCAN at the core": "2 Al at 1.64–1.92 Å, 0.0 μB", "r²SCAN in the perfect crystal": "2 Al at 1.63 Å, 0.0 μB", "binding_eV": {"r²SCAN": 3.84, "HSE06": 3.81}}, "−1": {"r²SCAN at the core": "2 Al at 1.70–1.80 Å, 1.0 μB", "r²SCAN in the perfect crystal": "3 Al at 1.63–1.99 Å, 1.0 μB", "binding_eV": {"HSE06": 4.87}}, "−2": {"r²SCAN at the core": "3 Al at 1.75–2.03 Å, 0.0 μB", "r²SCAN in the perfect crystal": "3 Al at 1.63–1.93 Å, 0.0 μB", "binding_eV": {"r²SCAN": 6.53, "HSE06": 6.53}}}, "charge_levels": {"about": "Transitions between the charges that count, in eV above the perfect crystal's valence edge, so with no shallow, hydrogen-like ones. HSE06 has only the charges that r²SCAN makes stable, or nearly so, in or near its gap, at the core or in the crystal. The core's are given only within the window in which the clean core stays neutral, as judged by the clean array's bands and by opening or forming a bond to trap two carriers, with like trials of one. Here it's narrowed by a deeper trap, which separate runs found by relaxing a guest's charged form without the guest.", "r²SCAN": {"crystal's_gap": 4.91, "in_the_perfect_crystal": {"+2/0": 2.6, "0/−1": 4.14, "−1/−2": 4.74}, "window": [0.9, 3.23], "at_the_core": {"+2/0": 2.48, "0/−2": 3.09}, "binding_eV_with_the_Fermi_level_at_the_window's_ends": [3.61, 4.11]}, "HSE06": {"crystal's_gap": 5.59, "in_the_perfect_crystal": {"+2/0": 3.15, "0/−1": 4.75, "−1/−2": 5.24}, "window": [1.35, 3.78], "at_the_core": {"+2/0": 3.02, "0/−2": 3.63}, "binding_eV_with_the_Fermi_level_at_the_window's_ends": [3.55]}}, "by_place": {"about": "r²SCAN's binding at each unlike place that it relaxed, with the charge 0 there and in the perfect crystal.", "columns": ["x from the core's middle (Å)", "y", "the clean site's volume (% over the crystal's)", "nearest atoms", "binding (eV)"], "rows": [[0.5, -3.6, 17.2, "2 Al at 1.64–1.92 Å", 3.84], [2.2, -2.6, 8.1, "2 Al at 1.68–1.74 Å", 3.67], [0.9, -3.3, 8.1, "2 Al at 1.65–1.67 Å", 3.51], [-0.8, -3.6, 17.2, "2 Al at 1.67–1.68 Å", 3.26], [-2.4, -2.8, 10.0, "3 Al at 1.79–1.98 Å", 2.96], [0.1, 4.6, 3.4, "2 Al at 1.67–1.74 Å"], [0.8, -3.2, 8.1, "2 Al at 1.72–1.83 Å"], [-0.2, 4.4, 3.4, "2 Al at 1.71–1.78 Å", 2.58], [-2.2, 5.3, -8.1, "2 Al at 1.61–1.70 Å", 2.36], [-0.9, -0.6, 1.1, "2 Al at 1.70–1.75 Å", 2.2], [7.9, 8.7, 0.0, "2 Al at 1.63–1.64 Å", -0.04, "between the dislocations"]]}, "structures_in_r²SCAN": {"about": "Of the main states. Atoms are given in Å from the guest, with z along the line, and at the core y normal to {1-100}. The crystal's nearest neighbours are 1.89 Å apart. A Löwdin charge depends on its basis, and suits only a comparison of the two places.", "clean_core": {"period_ang": 4.98, "in_4.98_ang_of_line": {"rings_of_3_4_5_or_7_atoms": {"4": 2}, "atoms_without_their_four_usual_neighbours": {"Al bonded to 3 N": 2, "N bonded to 3 Al": 2}}, "shortest_and_longest_bonds_ang": {"Al–N": [1.78, 2.21]}, "least_and_greatest_bond_angle_deg": [82, 145]}, "at_the_core": {"ang_from_the_core's_middle": 4.5, "side": "the extra half-plane's (compressed)", "clean_site's_Voronoi_volume_percent_over_the_crystal's": 3.4, "clean_site's_neighbours": {"Al": 3}, "electron's_potential_energy_at_the_clean_site_over_the_far_atoms'_eV": 0.75, "nearest_atoms": "3 Al at 1.70–2.06 Å", "ang_off_its_site": 0.4, "host_atoms_that_moved_over_0.3_bonds": 2, "Lowdin_charge_e": -0.2, "moment_added_to_the_cell_muB": 0.0, "charge_correction_eV": 0.19, "atoms": ["H 0.00 0.00 0.00", "Al 1.52 0.66 0.36", "Al 0.16 -0.34 -1.76", "Al -1.53 0.67 1.21", "N -1.45 0.48 -1.96", "N 1.21 0.53 2.18", "N 0.60 -2.12 -1.36", "N 1.44 2.38 -0.16", "N -1.56 2.28 0.37", "N 2.81 -0.27 -0.67", "N -2.95 -0.38 0.85", "Al -2.90 -0.36 -1.02", "Al -1.01 -2.87 -0.63", "N 1.38 0.67 -2.71", "Al -1.50 2.30 -1.52", "N -1.01 -2.72 1.27", "Al 2.38 -2.04 -0.48", "Al -0.02 3.24 0.72"]}, "in_the_perfect_crystal": {"nearest_atoms": "3 Al at 2.02–2.03 Å", "ang_off_its_site": 0.21, "host_atoms_that_moved_over_0.3_bonds": 0, "Lowdin_charge_e": -0.23, "moment_added_to_the_cell_muB": 0.0, "charge_correction_eV": 0.26, "atoms": ["H 0.00 0.00 0.00", "Al -1.70 0.98 0.48", "Al 0.00 -1.97 0.48", "Al 1.71 0.98 0.48", "Al 0.00 0.00 -2.65", "N -1.54 0.89 2.32", "N 0.00 -1.78 2.32", "N 1.54 0.89 2.32", "Al 0.00 0.00 2.94", "N -3.09 0.00 -0.20", "N -1.55 -2.68 -0.20", "N -1.54 2.68 -0.20", "N 1.55 -2.68 -0.20", "N 1.54 2.68 -0.20", "N 3.09 0.00 -0.20", "N 0.00 -1.82 -2.70", "N -1.57 0.91 -2.70", "N 1.57 0.91 -2.70"]}}, "notes_on_the_results": {"doubts": ["Atoms over two bonds from the defect moved by up to 0.8 Å, so the core has shifted or been rebuilt, and the value holds for one defect in each 10 Å of line."]}, "run_times": ["r²SCAN relaxation of the host alone in the dipole's cell, with a search for lower electronic states, in our DFT code (672 atoms): 486 s on 16 vCPUs (AMD EPYC).", "a search of a defect's sites and shapes, with the learned potential PET-MAD, 2 runs (672 atoms): 352 to 496 s each on 16 vCPUs (AMD EPYC).", "r²SCAN relaxation of the defect in the dipole's cell, with a search for lower electronic states, in our DFT code, 32 runs (672 atoms): 23 to 67 s each on one H100.", "relaxations with a learned potential, and not DFT, 10 runs (672 atoms): 9 to 37 s each on one shared H100.", "r²SCAN relaxation of the host after the guest has left, in the dipole's cell, with a search for lower electronic states, in our DFT code, 11 runs (672 atoms): 23 to 33 s each on one H100.", "HSE06 single point of the defect in the dipole's cell, with a search for lower electronic states, in our DFT code, 4 runs (672 atoms): 39 to 40 s each on one H100.", "HSE06 single point of the host alone in the dipole's cell, with a search for lower electronic states, in our DFT code (672 atoms): 36 s on one H200.", "r²SCAN relaxation of carriers that the clean core traps, in the dipole's cell, with a search for lower electronic states, in our DFT code, 10 runs (672 atoms): 602 to 3,922 s each on 16 vCPUs (AMD EPYC, Intel Xeon).", "HSE06 single point of carriers that the clean core traps, in the dipole's cell, with a search for lower electronic states, in our DFT code, 2 runs (672 atoms): 37 to 50 s each on one H200.", "r²SCAN relaxation of the host after the guest has left, in the dipole's cell, with a search for lower electronic states, in our DFT code (672 atoms): 1,086 s on 16 vCPUs (Intel Xeon).", "HSE06 single point of carriers that the clean core traps, in the dipole's cell, with a search for lower electronic states, in our DFT code, 4 runs (672 atoms): 1,436 to 2,015 s each on 32 vCPUs (Intel Xeon).", "dielectric-dependent r²SCAN hybrid single point of the defect in the dipole's cell, with a search for lower electronic states, in our DFT code (672 atoms): 53 s on one H100.", "dielectric-dependent r²SCAN hybrid single point of the host alone in the dipole's cell, with a search for lower electronic states, in our DFT code (672 atoms): 53 s on one H200.", "r²SCAN relaxation of the host alone in the perfect supercell, with a search for lower electronic states, in our DFT code (672 atoms): 371 s on 16 vCPUs (AMD EPYC).", "r²SCAN relaxation of the defect in the perfect supercell, with a search for lower electronic states, in our DFT code, 16 runs (672 atoms): 25 to 76 s each on one H100.", "HSE06 single point of the defect in the perfect supercell, with a search for lower electronic states, in our DFT code, 4 runs (672 atoms): 39 to 58 s each on one H100.", "HSE06 single point of the host alone in the perfect supercell, with a search for lower electronic states, in our DFT code (672 atoms): 45 s on one H200.", "dielectric-dependent r²SCAN hybrid single point of the defect in the perfect supercell, with a search for lower electronic states, in our DFT code (672 atoms): 52 s on one H100.", "dielectric-dependent r²SCAN hybrid single point of the host alone in the perfect supercell, with a search for lower electronic states, in our DFT code (672 atoms): 54 s on one H200."]}